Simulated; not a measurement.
{"formula": "Ge3Se2S", "space_group": "C2/m", "property": "surface energy and work function", "of": {"face": "(0 0 1)", "terminations": ["half a plane of Ge, with SeS2 at 1.52 Å beneath it as cut", "half a plane of Ge, with Ge at 0.11 Å beneath it as cut"]}, "method": {"name": "r²SCAN on a slab", "program": "dft", "known_error": "In our r²SCAN tests, work functions were 0.2 eV too low on average and up to 0.7 (37 faces of 16 crystals), and five elements' mean surface energies within 21% of measurement; compounds' are untested."}, "notes": ["The surface stress is rough: in our test on one face of a metal, it went from 0.8 to 1.9 N/m with the mesh and the thickness.", "The cut leaves half of one plane on each side, and a face that ends in a whole plane can have very different values.", "The cut breaks 12.5 Ge–Se (2.77 to 2.84 Å) and 10.0 Ge–S (2.67 to 2.83 Å) bonds per nm², for the two new faces together.", "The slab's two sides differ, so its energy and stress are their means, and any pair of numbers is in the order of the terminations.", "The slab is bare and stoichiometric. A learned potential (PET-OMat) chose its cut and starting positions, from which r²SCAN relaxed it, with its middle held. A reconstruction may have been missed, and no other thickness was tried."], "caution": "Some of these results are doubtful; see the notes after them.", "structure": {"cell": {"a": 6.788, "b": 11.805, "c": 6.798, "beta": 109.53}, "sites": [["Ge", "4i", 0.2469, 0, 0.7544], ["Ge", "8j", 0.2504, 0.1699, 0.2622], ["Se", "2a", 0, 0, 0], ["Se", "2d", 0, 0.5, 0.5], ["Se", "4g", 0, 0.3372, 0], ["S", "4h", 0, 0.172, 0.5]], "relaxed_in": "r²SCAN", "starting_structure": "a calculated one from the Alexandria database", "slab": {"atoms": 24, "thickness_A": 12.8, "surface_cell": {"a": 6.79, "b": 6.81, "gamma": 60.1}}}, "values": {"mean_surface_energy_J_per_m2": null, "work_function_eV": null, "mean_tensile_surface_stress_averaged_over_directions_N_per_m": 0.2, "outer_atoms_move_out_from_slab_middle_A": [{"Ge": -0.21}, {"Ge": -0.3}]}, "ground_state": {"method": "r²SCAN", "program": "dft", "energy_above_hull_meV_per_atom": 128, "magnetic_order": "none"}, "notes_on_the_results": {"notes": ["Relaxed in a learned potential, the crystal would itself distort in this face's cell. That may have lowered the surface energy by up to 0.04 J/m², so it isn't given as a value. The slab's free planes may have distorted too, so its other values are less sure.", "The crystal has next to no gap, but the slab has one of 0.61 eV, and its Fermi level is taken at the middle of that. So its levels are unreliable, and aren't given as values.", "The atoms of so soft a crystal can stay where the learned potential left them, with forces under the limit, so the outer atoms' moves are unsure.", "Another cut of this face, which the learned potential puts about as low or lower, wasn't calculated to the end or failed a check.", "The remaining notes are on the crystal's structure and ground state.", "The ground state's bands, in r²SCAN, touch or overlap only slightly, and that functional can close a real gap."]}, "run_times": {"this_property": ["The learned potential PET-OMat, first guess at the structure, which DFT may not use (12 atoms): 11 s on 4 vCPUs (AMD EPYC).", "The learned potential PET-OMat, screening and relaxations of candidate slabs, 3 runs (at most 112 atoms): from 82 s (1 face) to 7.4 min (17 faces) on 16 vCPUs (AMD EPYC), summing to 11 min.", "r²SCAN relaxation in a fixed cell, 4 runs (cell with vacuum): from 36 s (24 atoms, 36 k-points, 5 steps) to 89 s (48 atoms, 20 k-points, 5 steps) on 16 vCPUs (AMD EPYC), summing to 3.9 min.", "r²SCAN single point, 7 runs: from 21 s (12 atoms, 704 k-points) to 89 s (48 atoms, 35 k-points, cell with vacuum) on 16 vCPUs (AMD EPYC), summing to 6.0 min.", "r²SCAN single point with band energies, 4 runs (cell with vacuum): from 47 s (24 atoms, 64 k-points, bands at 13 k-points) to 1.8 min (48 atoms, 35 k-points, bands at 17 k-points) on 16 vCPUs (AMD EPYC), summing to 5.2 min.", "Together these used 7.0 vCPU-hours.", "These runs were for 4 cuts of its faces together."]}}